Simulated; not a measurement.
{"material": "ZnO with Li on 4.17% of the cation sites and Al on 4.17% of the cation sites, stress-free", "wanted": "its permittivity, stiffness and piezoelectric constants", "series": ["ZnO with 2 Li on cation sites and 2 X on cation sites, in a cell of 48 formula units, stress-free: the element X changes", "ZnO with n Li on cation sites and n Al on cation sites, in a cell of 48 formula units, stress-free: the number n changes"], "method": "Plane-wave PAW DFT in our DFT code, at 0 K, in a neutral periodic cell of 48 formula units, Zn44Li2Al2O48, with a smooth cutoff centred at 570 eV (510 in HSE06). Structures were searched with the learned potential PET-MAD, and relaxed on the forces of r²SCAN+rVV10. The cations are in one fixed quasi-random arrangement. The cell's a and c are relaxed, and it keeps its hexagonal shape. Values in r²SCAN, PBEsol, LDA and HSE06 are each relaxed again in that functional, on its own lattice. Gaps are between the last filled and the first empty level on four k-points that include Γ, after a search for lower electronic states. Optical permittivities and Born charges are by perturbation theory, on k-points that our DFT code refines. The ions' harmonic response, the stiffness and the Berry phases are by finite differences on a shifted 2×2×2 k-mesh, and in HSE06 on those four points.", "definitions": "Permittivities are relative and at fixed strain, stiffnesses are at fixed field, and piezoelectric constants are the proper ones. All are those of one domain, with no part from moving walls, hopping defects or a change of phase. Axis 3 is c, from a cation to the anion that it bonds along c, and the tensors are averaged about it. d33f = e33/C33 and e31f = e31 − e33·C13/C33 are a clamped film's, kt² = e33²/(e33² + ε₀·ε33·C33), and the sound speed is the longitudinal one at open circuit. The effective polar frequency is that at which one vibration with all the Born charges' strength would give the ions' part of the permittivity. The shifts are means along axis 3, for a field or a strain along it, and linearity is tested only there. Coordinations are Hoppe's effective ones.", "known_errors": ["Mean errors of r²SCAN+rVV10 against measurements at room temperature, with marks that were set beforehand: undoped wurtzites' stiffness, 5% on 15 values (mark 10%); undoped wurtzites' piezoelectric constants, 17% on 6 values (mark 20%); undoped wurtzites' static permittivity, 8% on 5 values (mark 15%); d33 in wurtzite alloys other than AlScN, 57% on 4 values (mark 30%), which misses; their gain in d33, 37% on 6 changes with doping (mark 50%); wurtzites' optical permittivity, 12% on 11 values (mark 10%) and 37% on 5 changes with doping (mark 50%), which misses.", "For ZnO and its alloys alone, the sizes were off by these amounts: static permittivity +12 to +18% (2 values); constants e +9 to +43% (3 values); constants d +71 to +122% (2 values); stiffness −19 to +14% (5 values); optical permittivity +13 to +20% (7 values).", "Most alloys' measured values are films' or resonators', and laboratories differ by up to about half, so that error may not all be the method's. Strained films, GaN's piezoelectric constants and hosts other than AlN, GaN and ZnO weren't checked against measurements.", "Against denser k-meshes, in three alloys, the semilocal permittivities, stiffnesses and e33 moved by 0.2% at most, and the shears' e by under 2%.", "In 8 polar cells VASP, along our DFT code's patterns of shifts, differed on average by 12.6% in the ions' part of ε33, 1.2% in e33 and 0.3% in C33.", "In 12 nitride alloys, the standard deviation between two or three quasi-random arrangements was 0 to 8% in e33, 1 to 12% in d33f and 0 to 5% in ε33."], "phases": {"wurtzite": {"static_permittivity_33": {"r²SCAN+rVV10": 9.35, "r²SCAN": 9.49, "PBEsol": 10.49, "LDA": 9.8, "HSE06": 9.03}, "static_permittivity_11": {"r²SCAN+rVV10": 8.52, "r²SCAN": 8.62, "PBEsol": 9.61, "LDA": 9.03, "HSE06": 8.08}, "optical_permittivity_33": {"r²SCAN+rVV10": 4.23, "r²SCAN": 4.19, "PBEsol": 4.94, "LDA": 4.78, "HSE06": 3.67}, "optical_permittivity_11": {"r²SCAN+rVV10": 4.17, "r²SCAN": 4.12, "PBEsol": 4.87, "LDA": 4.71, "HSE06": 3.62}, "e33_C_per_m2": {"r²SCAN+rVV10": 1.31, "r²SCAN": 1.24, "PBEsol": 1.22, "LDA": 1.3, "HSE06": 1.14}, "e31_C_per_m2": {"r²SCAN+rVV10": -0.66, "r²SCAN": -0.63, "PBEsol": -0.63, "LDA": -0.68, "HSE06": -0.56}, "e15_C_per_m2": {"r²SCAN+rVV10": -0.51, "r²SCAN": -0.48, "PBEsol": -0.48, "LDA": -0.52, "HSE06": -0.42}, "d33_pm_per_V": {"r²SCAN+rVV10": 12.5, "r²SCAN": 11.4, "PBEsol": 11.6, "LDA": 11.6, "HSE06": 9.9}, "d31_pm_per_V": {"r²SCAN+rVV10": -6.2, "r²SCAN": -5.6, "PBEsol": -5.8, "LDA": -5.9, "HSE06": -4.7}, "d15_pm_per_V": {"r²SCAN+rVV10": -13.7, "r²SCAN": -12.4, "PBEsol": -13.1, "LDA": -13.5, "HSE06": -9.8}, "d33f_pm_per_V": {"r²SCAN+rVV10": 6.11, "r²SCAN": 5.84, "PBEsol": 5.89, "LDA": 5.69, "HSE06": 5.43}, "e31f_C_per_m2": {"r²SCAN+rVV10": -1.34, "r²SCAN": -1.24, "PBEsol": -1.24, "LDA": -1.34, "HSE06": -1.09}, "thickness_coupling_kt2_percent": {"r²SCAN+rVV10": 8.8, "r²SCAN": 7.9, "PBEsol": 7.2, "LDA": 7.8, "HSE06": 7.2}, "C33_GPa": {"r²SCAN+rVV10": 214, "r²SCAN": 213, "PBEsol": 208, "LDA": 228, "HSE06": 210}, "C11_GPa": {"r²SCAN+rVV10": 205, "r²SCAN": 204, "PBEsol": 197, "LDA": 214, "HSE06": 207}, "C12_GPa": {"r²SCAN+rVV10": 126, "r²SCAN": 121, "PBEsol": 117, "LDA": 131, "HSE06": 114}, "C13_GPa": {"r²SCAN+rVV10": 111, "r²SCAN": 105, "PBEsol": 102, "LDA": 115, "HSE06": 98}, "C44_GPa": {"r²SCAN+rVV10": 37, "r²SCAN": 39, "PBEsol": 37, "LDA": 38, "HSE06": 43}, "sound_speed_along_c_km_per_s": {"r²SCAN+rVV10": 6.51, "r²SCAN": 6.48, "PBEsol": 6.37, "LDA": 6.57, "HSE06": 6.45}, "gap_eV": {"r²SCAN+rVV10": 1.29, "r²SCAN": 1.34, "PBEsol": 0.81, "LDA": 0.9, "HSE06": 2.59}, "lattice_constants_A": {"r²SCAN+rVV10": [3.214, 5.173], "r²SCAN": [3.224, 5.189], "PBEsol": [3.218, 5.191], "LDA": [3.177, 5.13], "HSE06": [3.237, 5.198]}, "what_explains_them_in_r²SCAN+rVV10": {"c_over_a": 1.609, "mean_u": 0.38, "least_and_most_buckling_of_a_column_A": [0.59, 0.71], "volume_per_cation_site_A3": 23.13, "density_g_per_cm3": 5.552, "by_element": {"Zn": {"coordination": 4.0, "bond_A": 1.965, "bader_charge_e": 1.29, "born_charge_11_33_e": [2.07, 2.12], "shift_against_O_pm_per_MV_per_cm": 0.32, "shift_against_O_pm_per_percent_of_strain": 1.39}, "Li": {"coordination": 4.0, "bond_A": 1.96, "bader_charge_e": 0.89, "born_charge_11_33_e": [1.03, 1.08], "shift_against_O_pm_per_MV_per_cm": 0.23, "shift_against_O_pm_per_percent_of_strain": 0.84}, "Al": {"coordination": 4.0, "bond_A": 1.786, "bader_charge_e": 2.56, "born_charge_11_33_e": [2.65, 2.68], "shift_against_O_pm_per_MV_per_cm": 0.19, "shift_against_O_pm_per_percent_of_strain": 0.68}, "O": {"coordination": 3.9, "bond_A": 1.953, "bader_charge_e": -1.32, "born_charge_11_33_e": [-2.05, -2.1]}}, "effective_polar_frequency_11_33_per_cm": [408, 385], "ions'_part_of_the_permittivity_33": {"linear": 5.12, "between fields of ±1 MV/cm": 5.12}, "with_the_ions_clamped": {"e33_C_per_m2": -0.65, "C33_GPa": 314}, "ions'_part_of_e33_C_per_m2": {"linear": 1.95, "between strains of ±0.5%": 1.96}}}}, "changes": {"from": "ZnO, stress-free", "the wurtzite phase's static permittivity along c": {"r²SCAN+rVV10": -0.17, "r²SCAN": -0.16, "PBEsol": -0.37, "LDA": -0.31, "HSE06": -0.01, "methods_agree_on_the_sign": "too close to tell"}, "the wurtzite phase's e33, in C/m²": {"r²SCAN+rVV10": -0.02, "r²SCAN": -0.02, "PBEsol": -0.03, "LDA": -0.02, "HSE06": -0.02, "methods_agree_on_the_sign": "yes"}, "the wurtzite phase's d33 with its plane clamped, in pm/V": {"r²SCAN+rVV10": 0.16, "r²SCAN": 0.13, "PBEsol": 0.14, "LDA": 0.18, "HSE06": 0.13, "methods_agree_on_the_sign": "yes"}, "the wurtzite phase's thickness coupling kt², in %": {"r²SCAN+rVV10": 0.2, "r²SCAN": 0.1, "PBEsol": 0.3, "LDA": 0.3, "HSE06": 0.1, "methods_agree_on_the_sign": "too close to tell"}, "the wurtzite phase's C33, in GPa": {"r²SCAN+rVV10": -9, "r²SCAN": -8, "PBEsol": -9, "LDA": -11, "HSE06": -9, "methods_agree_on_the_sign": "yes"}}, "r²SCAN+rVV10_structure_of_the_wurtzite_phase": {"cell_A": [[9.642, 0.0, 0.0], [0.0, 11.133, 0.0], [0.0, 0.0, 10.345]], "fractional_positions": {"Zn": "0.0014 0.9999 0.9988; 0.1683 0.2500 0.9987; 0.9994 0.1659 0.2488; 0.1677 0.4152 0.2505; 0.0045 0.9996 0.4994; 0.1714 0.2453 0.4995; 0.0011 0.1665 0.7495; 0.1707 0.4165 0.7483; 0.0015 0.4992 0.0003; 0.1676 0.7514 0.9992; 0.0013 0.6672 0.2515; 0.1694 0.9196 0.2551; 0.9997 0.4992 0.5031; 0.1669 0.7526 0.5021; 0.9992 0.6664 0.7516; 0.1705 0.9182 0.7452; 0.3334 0.0006 0.9948; 0.4996 0.2531 0.9944; 0.3356 0.1646 0.2509; 0.4987 0.4163 0.2494; 0.4958 0.2481 0.5046; 0.3374 0.1661 0.7450; 0.3361 0.4980 0.9984; 0.4997 0.7501 0.9997; 0.3326 0.6665 0.2507; 0.4987 0.9188 0.2542; 0.4984 0.7523 0.5009; 0.3349 0.6634 0.7498; 0.4969 0.9182 0.7459; 0.6654 0.0003 0.9979; 0.8329 0.2492 0.9985; 0.6654 0.1661 0.2493; 0.8334 0.4167 0.2500; 0.6610 0.0010 0.5005; 0.8328 0.2492 0.5018; 0.6625 0.1701 0.7482; 0.8289 0.4174 0.7509; 0.6636 0.4985 0.9968; 0.8332 0.7505 0.0008; 0.8321 0.9180 0.2522; 0.6645 0.4986 0.5051; 0.8332 0.7513 0.5011; 0.6658 0.6636 0.7522; 0.8327 0.9173 0.7500", "Li": "0.3339 0.0006 0.5005; 0.5010 0.4170 0.7496", "Al": "0.3332 0.4996 0.5024; 0.6660 0.6662 0.2519", "O": "0.9990 0.9976 0.1898; 0.1669 0.2501 0.1900; 0.0004 0.1688 0.4389; 0.1805 0.4244 0.4450; 0.9993 0.9996 0.6899; 0.1665 0.2507 0.6887; 0.0006 0.1669 0.9405; 0.1676 0.4176 0.9383; 0.0009 0.5004 0.1922; 0.1679 0.7503 0.1913; 0.9996 0.6658 0.4407; 0.1682 0.9147 0.4410; 0.0001 0.4991 0.6919; 0.1670 0.7476 0.6916; 0.9993 0.6671 0.9435; 0.1662 0.9160 0.9378; 0.3350 0.9981 0.1853; 0.5014 0.2529 0.1881; 0.3349 0.1674 0.4369; 0.4856 0.4261 0.4427; 0.3338 0.0006 0.6886; 0.5000 0.2546 0.6903; 0.3335 0.1672 0.9383; 0.5004 0.4186 0.9394; 0.3330 0.5011 0.1903; 0.5132 0.7414 0.1969; 0.3337 0.6518 0.4444; 0.4995 0.9136 0.4396; 0.3314 0.5014 0.6726; 0.5009 0.7482 0.6890; 0.3339 0.6663 0.9405; 0.5005 0.9142 0.9393; 0.6661 0.9988 0.1888; 0.8322 0.2517 0.1897; 0.6652 0.1693 0.4390; 0.8321 0.4179 0.4397; 0.6670 0.0008 0.6907; 0.8341 0.2504 0.6911; 0.6668 0.1663 0.9397; 0.8332 0.4178 0.9433; 0.6658 0.5142 0.1971; 0.8186 0.7421 0.1973; 0.6659 0.6654 0.4245; 0.8322 0.9175 0.4410; 0.6660 0.5010 0.6895; 0.8319 0.7493 0.6897; 0.6672 0.6670 0.9434; 0.8336 0.9155 0.9417"}}, "run_times": ["one phase's search with PET-MAD, and its r²SCAN+rVV10 relaxations in our DFT code, 2 runs (96 atoms): 107 to 224 s each on 8 vCPUs (AMD EPYC, Intel Xeon).", "r²SCAN+rVV10 relaxations and responses to fields and strains, for 1 phase, in our DFT code (96 atoms): 3,225 s on 16 vCPUs (AMD EPYC).", "the phases relaxed again in r²SCAN, in our DFT code, with steps from PET-MAD (96 atoms): 211 s on 8 vCPUs (Intel Xeon).", "r²SCAN relaxations and responses to fields and strains, for 1 phase, in our DFT code (96 atoms): 5,092 s on 16 vCPUs (Intel Xeon).", "the phases relaxed again in PBEsol, in our DFT code, with steps from PET-MAD (96 atoms): 46 s on 8 vCPUs (Intel Xeon).", "PBEsol relaxations and responses to fields and strains, for 1 phase, in our DFT code (96 atoms): 2,249 s on 16 vCPUs (Intel Xeon).", "the phases relaxed again in LDA, in our DFT code, with steps from PET-MAD (96 atoms): 82 s on 8 vCPUs (Intel Xeon).", "LDA relaxations and responses to fields and strains, for 1 phase, in our DFT code (96 atoms): 4,006 s on 16 vCPUs (Intel Xeon).", "HSE06 relaxations and responses to fields and strains, for 1 phase, in our DFT code (96 atoms): 8,932 s on 16 vCPUs (AMD EPYC)."]}